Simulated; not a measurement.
{"fragment": "PF2", "formula": "PF2", "face": "Co(0001)", "about": "Part of a network of reactions for the thermal atomic layer deposition of Co on itself. The slab was cut from the crystal at rev-vdW-DF2's lattice (a = 2.478, c = 4.003 Å), and is 6.0 Å thick, with its lowest 50% of atoms held. It's a magnet in rev-vdW-DF2, with up to 1.7 μB on an atom, and the learned potentials that proposed its structures take no spin. In rev-vdW-DF2's tests of this slab with Cl, CO and an adatom, a finer k-mesh than the energies' moved an energy of adsorption by up to 0.02 eV (1.2%), a wider cell (where the site was the same) by 0.01 eV (0.7%), and more held layers by 0.02 eV (0.9%), where the percentages are of those energies' mean size. r²SCAN+rVV10 makes the clean slab a stronger magnet than rev-vdW-DF2 does (1.80 μB an atom against 1.67), and can stand apart on it: counted from CH₄ and H₂, it puts a C atom 0.67 eV higher, against at most 0.13 on the pure metals without spin.", "method": "Plane-wave PAW DFT. rev-vdW-DF2 made the structures and vibrations, from starts that learned potentials proposed, and r²SCAN+rVV10, optB88-vdW and RPBE are single points on those structures. optB88-vdW is close kin to rev-vdW-DF2, so their agreement shows little, and RPBE has no dispersion, so it binds large fragments too weakly. A star marks what is adsorbed. Each fragment is alone in its cell on a clean face, where a film that grows is crowded and rough. Energies are electronic, with no zero-point energy unless they say so. The slab is Co64, with its lowest 32 atoms held, in a cell of 0.85 nm² by 22.5 Å, with a dipole correction. Its k-mesh is 2×2 shifted for structures and 3×3 shifted for energies, which are extrapolated from a Gaussian smearing of 0.2 eV. Each energy had a search for lower electronic states. rev-vdW-DF2's also tested for a magnet, and the other methods have spin only where it found one. Free molecules and solids were relaxed in rev-vdW-DF2 too, in cells and meshes of their own, and each method has one cutoff for them and the slab. Atoms count as bonded within 1.22 times the sum of their covalent radii plus 0.1 Å, and hollows of different stacking aren't told apart. Wavenumbers are with the slab held still, so by the reduced mass the stretch of a bond to one of its atoms is too low, by up to about half where that atom is much the lighter.", "search": "The learned potential PET-MAD relaxed 112 starts, which were made by docking it at random sites. It then tried 64 changes to the lowest. Another learned potential relaxed 144 more starts. DFT relaxed 2 of the proposed structures.", "known_errors": ["Against 9 binding energies of H, O and small molecules on Ru, Rh and Ir, derived from measurements, the mean absolute error was 0.33 eV (29% of the mean size) in rev-vdW-DF2, 0.49 (43%) in r²SCAN+rVV10, 0.33 (29%) in optB88-vdW and 0.29 (25%) in RPBE. In rev-vdW-DF2, all of them were too strong. RPBE's error is mostly that of NH₃ and two alkanes, which it binds too weakly or not at all. In rev-vdW-DF2, 7 differences between them of over 0.2 eV (0.61 on average) were 25% off, and 100% had the right sign. So rev-vdW-DF2 missed our pass mark (0.2 eV and 25%, with differences under 50% off and 85% right in sign). Trends between faces are barely tested. No measured case had a halogen, a precursor or a large ligand, or was on Mo or a compound.", "A random 75 early fragments were searched again, about three times as hard and from another seed. In rev-vdW-DF2 that found a state over 0.1 eV lower (3% of a mean formation energy) in 6 of them, by at most 0.8 eV. The larger ones among them had had about 50 to 65 starts on PET-MAD, where later ones have 112."], "first_starts_that_became_something_else_on_PET-MAD": {"PF* + F*": 22, "2 F* + P*": 2}, "formation_energy_eV": {"reaction": "2 HF(g) + PH3(g) → PF2* + 2.5 H2(g)", "rev-vdW-DF2": -2.34, "r²SCAN+rVV10": -2.37, "optB88-vdW": -2.37, "RPBE": -1.44, "range": "0.93 eV, 44% of their mean size (0.03 eV without RPBE)", "signs": "agree"}, "in_rev-vdW-DF2": {"bonded": "P to 4 Co", "bonds_to_the_slab_Å": {"P2–Co(s)": [2.11, 2.11, 2.76, 2.77]}, "own_bonds_Å": {"F1–P2": 1.61, "P2–F3": 1.61}, "bader_charge_e": -0.2, "bader_charges_e": {"F1": -0.79, "P2": 1.38, "F3": -0.79}, "work_function_eV": {"clean": 5.21, "with_it": 5.49}, "d_band_centre_of_the_bonded_atoms_when_clean_eV": -1.39, "moment_of_the_cell_μB": {"clean": 106.89, "with_it": 105.41}, "largest_move_of_a_slab_atom_Å": 0.08, "wavenumbers_cm-1": "53 103 110 159 227 283 407 739 782", "structure_Å": "F1 0.00 0.00 2.85; P2 0.00 1.16 1.73; F3 0.00 2.35 2.81; Co(s) 0.00 3.30 0.00; Co(s) 1.29 1.14 0.06; Co(s) 0.00 -1.01 -0.01; Co(s) -1.29 1.14 0.06"}, "run_times": ["a search for a fragment's poses with the learned potential PET-MAD (67 atoms): 612 s on 16 vCPUs (Intel Xeon).", "relaxations with a learned potential, and not DFT (67 atoms): 18 s on one shared H100.", "rev-vdW-DF2 relaxation of a slab, 3 runs (64 to 67 atoms): 82 to 551 s each on 16 vCPUs (Intel Xeon).", "rev-vdW-DF2 single point on a slab, with a search for lower electronic states, 3 runs (64 to 67 atoms): 131 to 294 s each on 16 vCPUs (AMD EPYC, Intel Xeon).", "r²SCAN+rVV10 single point on a slab, with a search for lower electronic states, 2 runs (64 to 67 atoms): 241 to 388 s each on 16 vCPUs (AMD EPYC, Intel Xeon).", "optB88-vdW single point on a slab, with a search for lower electronic states, 2 runs (64 to 67 atoms): 277 to 348 s each on 16 vCPUs (Intel Xeon).", "RPBE single point on a slab, with a search for lower electronic states, 2 runs (64 to 67 atoms): 124 to 157 s each on 16 vCPUs (AMD EPYC).", "rev-vdW-DF2 force constants of an adsorbate by finite differences in the DFT code (67 atoms): 444 s on 16 vCPUs (AMD EPYC)."]}